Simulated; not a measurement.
{"formula": "Na5Ca2Al(PO4)4", "space_group": "Cc", "property": "spin–orbit splittings at the band edges", "method": {"name": "r²SCAN with spin–orbit coupling", "program": "dft", "known_error": "In our tests on 11 semiconductors with no atom heavier than tellurium, r²SCAN's split-off energies were typically 5% under the measured ones (in Carrier and Wei, arXiv:cond-mat/0403409), while its gaps are usually too narrow, and its spin splittings have had only one test against measurement (Sakano et al., arXiv:1205.3005)."}, "notes": ["The bands, and so the gap, were made self-consistent with spin–orbit coupling, with no atom moved.", "But for a few atoms, the crystal's cell is nearly 2 copies of a smaller one. The smaller cell's bands and phonon branches are folded into this one's zone, so a gap may be direct, or a state or mode lie at Γ, only by that folding.", "Coordinates of k are in the reciprocal axes of the conventional cell.", "The remaining notes are on the crystal's structure and ground state.", "The gap in r²SCAN is typically 20 to 30% too narrow, by our tests."], "structure": {"cell": {"a": 11.008, "b": 13.909, "c": 10.47, "beta": 119.09}, "sites": [["Na", "4a", 0, 0.0066, 0], ["Na", "4a", 0.0186, 0.4842, 0.512], ["Na", "4a", 0.2149, 0.1781, 0.8572], ["Na", "4a", 0.3307, 0.3694, 0.6885], ["Na", "4a", 0.3339, 0.1284, 0.6459], ["Ca", "4a", 0.3322, 0.3903, 0.1585], ["Ca", "4a", 0.3708, 0.1071, 0.2051], ["Al", "4a", 0.112, 0.2405, 0.2961], ["P", "4a", 0.0201, 0.2442, 0.5265], ["P", "4a", 0.0575, 0.2521, 0.999], ["P", "4a", 0.1799, 0.0294, 0.3479], ["P", "4a", 0.1792, 0.4557, 0.3389], ["O", "4a", 0.024, 0.0204, 0.244], ["O", "4a", 0.0234, 0.4761, 0.2424], ["O", "4a", 0.0303, 0.357, 0.9499], ["O", "4a", 0.1766, 0.2423, 0.6303], ["O", "4a", 0.2062, 0.3455, 0.3287], ["O", "4a", 0.2166, 0.236, 0.0893], ["O", "4a", 0.22, 0.1402, 0.3675], ["O", "4a", 0.2199, 0.0109, 0.9993], ["O", "4a", 0.2281, 0.4789, 0.4985], ["O", "4a", 0.2699, 0.0165, 0.7896], ["O", "4a", 0.2674, 0.4951, 0.7821], ["O", "4a", 0.4491, 0.3476, 0.0353], ["O", "4a", 0.4516, 0.166, 0.0485], ["O", "4a", 0.4935, 0.25, 0.8624], ["O", "4a", 0.4966, 0.3172, 0.3704], ["O", "4a", 0.4973, 0.2693, 0.6059]], "relaxed_in": "r²SCAN", "starting_structure": "a measured one from the Crystallography Open Database"}, "values": {"r²SCAN_gap_without_the_coupling_eV": 5.5, "r²SCAN_gap_with_the_coupling_eV": 5.5, "valence_top_at": "zone-boundary point k = (0, 1, 0)", "conduction_bottom_at": "Γ", "valence_spin_splitting_meV": 0, "valence_spin_splitting_coefficient_α_eV_Å": "under 0.05", "conduction_spin_splitting_meV": 0, "conduction_spin_splitting_coefficient_α_eV_Å": "under 0.05"}, "ground_state": {"method": "r²SCAN", "program": "dft", "energy_above_hull_meV_per_atom": 3, "magnetic_order": "none"}, "notes_on_the_results": {"notes": ["Without the coupling, neither edge is a threefold level that lies clear of the other bands, so no split-off energy is given.", "Spins at the valence edge: the band's two branches lie within 1 meV of each other. Near the zone-boundary point k = (0, 1, 0) they have no splitting that is linear in k, or one with a coefficient under 0.05 eV Å.", "Spins at the conduction edge: the band's two branches lie within 1 meV of each other. Near Γ they have no splitting that is linear in k, or one with a coefficient under 0.05 eV Å."]}, "run_times": {"this_property": ["r²SCAN+SOC single point with band energies (56 atoms, 16 k-points, with a search for the band edges over many further k-points): 6.0 min on 16 vCPUs (AMD EPYC)."]}}